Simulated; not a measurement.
{"stack_from_the_bottom_up": "Cu(111) | about 7.5 F atoms per nm² | Ru(0001)", "subject": "The electrical resistance and the adhesion of a join that holds foreign atoms, such as an etch, a precursor or the air leaves, as at the floor of a via in a chip's wiring.", "series": ["Cu(111) | about 7.5 F atoms per nm² | another conductor (what changes is that conductor, and with it the match of the lattices)", "Ru(0001) | about 7.5 F atoms per nm² | another conductor (what changes is that conductor, and with it the match of the lattices)", "About 7.5 foreign atoms per nm² between Cu(111) and Ru(0001) (what changes is their element)"], "method": {"structure": "Plane-wave PAW r²SCAN in our DFT code, at 0 K, with a smooth cutoff centred on 570 eV and no spin–orbit coupling. The slab has 138 atoms and 74 Å², with vacuum beyond it and a dipole correction. Its crystals share one plane lattice, at which each bulk was relaxed along the normal. Each lead's outer planes keep that bulk's spacing, and the upper ones move as one block. The rest was relaxed with 12 k-points in the plane and 0.2 eV of Gaussian smearing, without spin.", "search": "The learned potentials PET-MAD-XS and PET-MAD proposed forms, in 2,340 relaxations and short anneals. Those varied each crystal's translation and twin, the foreign atoms' places, and the number of each lead's atoms at its face (by whole formula units), which come from or go to its bulk. The first, independent searches ended 0.00, 0.16, 0.17 and 0.26 J/m² over PET-MAD's lowest, and others went on from their forms, so a lower one may well exist. r²SCAN relaxed 12 forms, and the lowest that kept both leads' crystals whole is given, whose start PET-MAD had put 0.02 J/m² over its own. The faces, their orientation and the repeat were chosen, and the foreign atoms were kept at the join and from forming a gas's molecules, so their loss wasn't tried.", "resistance": "Landauer transmission at zero bias between two semi-infinite perfect crystals, from plane-wave PAW DFT in our DFT code, in r²SCAN, PBEsol and LAK (the meta-GGA of Lebeda, Aschebrock and Kümmel), all on one structure. The junction's potential comes from a slab of 275 atoms, with about 15 Å or more of each crystal, k-points that span 38 Å or more, a Gaussian smearing of 0.1 eV and no search for lower electronic states. Each crystal's potential comes from a bulk run of its own. The plane waves fade out smoothly around 570 eV in r²SCAN, 510 eV in PBEsol and 570 eV in LAK. The conductance per area, G, is averaged over the electrons' energies at 300 K, with the atoms at rest, and is summed over 74 inequivalent k-points in r²SCAN, on a fixed mesh of 12×12. With G₁ and G₂ the perfect crystals' ballistic conductances, the specific resistance is 1/G − (1/G₁ + 1/G₂)/2, a formula that takes the arriving electrons' directions to be randomised. 1 fΩ m² is 10⁻¹⁵ Ω m².", "adhesion": "The work of separation is the least that was found for a cut at the join, with the foreign atoms free to take any place on either face, so a fast crack may need more. The leads' atoms only relax after each such move, though that can rebuild a face. None comes from or goes to the bulk on parting, so the faces keep any vacancies of the join. The potentials relaxed 817 partings, and r²SCAN their best 6. Those came from two independent searches, whose works agreed within 0.01 J/m². They tried other places for the foreign atoms only in cuts that ran among them or within about a plane of the nearest, though then from any depth, and only relaxed the other cuts. Each half keeps the stack's plane lattice, and was shaken and relaxed by r²SCAN, with no other search for reconstructions. The energies are single points with 24 k-points and 0.15 eV of smearing, extrapolated to none, each with a search for lower electronic states, which tries other magnetic orders in r²SCAN only. PBEsol and RPBE use r²SCAN's structures, scaled evenly to their own mean volume of the two leads."}, "checks_and_errors": {"resistance": "This method missed its lab check. On sharp joins of 27 pairs of elemental metals, the main method differed from the resistances measured in cold, mostly sputtered multilayers by a factor of 1.8 on average, with 16 too high, and several off by over threefold. A magnet counted by a quarter of the sum of its two spins' resistances. Without the 4 pairs that mix most in those samples the mean factor was 1.6. Where two pairs' measurements differ by over 75%, it ordered them rightly 83% of the time. Through a layer of h-BN it was many orders of magnitude under the one measurement, whose transferred sheet may not have been in clean contact. We found no usable measurement for a conducting liner, a residue or a compound's join. As a second code, SIESTA with TBtrans repeated 88 of our smaller junctions in PBEsol, on the same structures and by the same formula. Of those, 53 had a liner or residue, and 81 were drawn at random. It gave no result on 2 more. It hadn't finished 2 more. Our DFT code's whole resistance differed from SIESTA's by a median 1.9%, and by at most 17%.", "adhesion": "Works of adhesion missed our lab check, on 12 similar pairs, nearly all with Cu. Clean cells at 0 K differed from the measurements, most of which were made hot, by 99% of their size on average (10 too high).", "our_tests_of_these_stacks": "In 12 stacks, longer leads with refined k-points moved the resistance by under 4%, but by 9% through graphene. In eight, denser k-points moved the work by under 1%. The structure is far less sure. Nearly tied forms have differed twofold in resistance. In ten such joins a repeat of 1.6 to 2 times the area, with nearly the same amount, changed the resistance by a median 11% and by up to 33%. It changed the work by a median 11% and by up to 43%, except that the weakest join's doubled. Those changes include any misses of the searches. In 12 drawn at random, a search of twice the effort from another seed ended over 0.01 J/m² lower twice and higher twice, by up to 0.09 J/m² (about 4% of a typical work). ", "limits": "A join with foreign atoms is in the lowest form that was found with the conductors' faces free to rearrange, and not as a process would leave it. Leads of one conductor are aligned or twinned, so their clean join has no ordinary grain boundary and little or no resistance, whereas two conductors' has its own. The repeat is too small for wide islands. Semilocal functionals can make an oxide or a halide conduct too well."}, "layers_in_r²SCAN": {"lower Cu": {"crystal": "fcc", "surface_cells": 13, "principal_strains_in_the_plane_percent": [1.4, 1.4], "strain_along_the_normal_percent": -1.0}, "F": {"atoms": {"F": 5}, "atoms_per_nm2": 6.8, "range_of_their_heights_A": 2.3}, "upper Ru": {"crystal": "hcp", "surface_cells": 12, "principal_strains_in_the_plane_percent": [-1.3, -1.3], "strain_along_the_normal_percent": 0.7, "least_angle_between_its_closest_rows_and_those_of_the_crystal_below_deg": 16}, "atoms_added_to_the_lower_and_the_upper_lead's_perfect_face": [8, 0]}, "resistance": {"by_method": {"r²SCAN": {"specific_resistance_fOhm_m2": 1.71, "conductance_per_fOhm_m2": 0.4076, "perfect_crystal's_ballistic_conductance_per_fOhm_m2": {"lower Cu": 1.11, "upper Ru": 1.73}, "percent_of_channels_reflected": {"lower Cu": 63.3, "upper Ru": 76.4}, "percent_that_must_reflect_for_want_of_a_channel_at_the_same_wavevector_of_this_cell": {"lower Cu": 0.0, "upper Ru": 36.0}, "change_in_the_resistance_on_every_other_k_point_percent": -4.3}, "PBEsol": {"specific_resistance_fOhm_m2": 1.69, "conductance_per_fOhm_m2": 0.4109, "perfect_crystal's_ballistic_conductance_per_fOhm_m2": {"lower Cu": 1.11, "upper Ru": 1.72}, "percent_of_channels_reflected": {"lower Cu": 62.9, "upper Ru": 76.1}, "percent_that_must_reflect_for_want_of_a_channel_at_the_same_wavevector_of_this_cell": {"lower Cu": 0.0, "upper Ru": 35.0}, "change_in_the_resistance_on_every_other_k_point_percent": -3.7}, "LAK": {"specific_resistance_fOhm_m2": 1.72, "conductance_per_fOhm_m2": 0.4067, "perfect_crystal's_ballistic_conductance_per_fOhm_m2": {"lower Cu": 1.11, "upper Ru": 1.74}, "percent_of_channels_reflected": {"lower Cu": 63.4, "upper Ru": 76.6}, "percent_that_must_reflect_for_want_of_a_channel_at_the_same_wavevector_of_this_cell": {"lower Cu": 0.0, "upper Ru": 36.0}, "change_in_the_resistance_on_every_other_k_point_percent": -4.5}}, "range_across_methods_as_percent_of_their_mean": 1.7, "what_it_adds_to_a_via_of_10_by_10_nm_in_r²SCAN_ohm": 17.1}, "adhesion": {"the weakest cut": {"work_of_separation_J_m2": {"r²SCAN": 1.53, "PBEsol": 1.53, "RPBE": 0.66}, "F_atoms_on_each_half": {"lower": 1, "upper": 4}, "outer_layers_of_each_relaxed_half_ending_at_its_face": {"lower": "13 Cu / 13 Cu / 1 F", "upper": "12 Cu / 9 Cu / 4 F"}, "work_functions_of_the_parted_faces_in_r²SCAN_eV": {"lower half": 4.97, "upper half": 6.05}}}, "other_low_forms": [{"r²SCAN_energy_over_the_given_form_J_m2": 0.001, "atoms_added_to_the_lower_and_the_upper_lead's_perfect_face": [7, 0], "r²SCAN_specific_resistance_fOhm_m2": 2.08}, {"r²SCAN_energy_over_the_given_form_J_m2": 0.025, "atoms_added_to_the_lower_and_the_upper_lead's_perfect_face": [6, 0], "r²SCAN_specific_resistance_fOhm_m2": 2.14}], "with_copper_for_comparison": {"Cu(111) | about 7.5 F atoms per nm² | Cu(111)": {"specific_resistance_fOhm_m2": {"r²SCAN": 1.11, "PBEsol": 1.05, "LAK": 1.14}, "work_of_separation_J_m2": {"r²SCAN": 1.47, "PBEsol": 1.47, "RPBE": 0.62}, "notes": ["On parting, 1 Cu of the leads moved by over 1 Å (up to 2.7), and the work includes whatever that rebuilding gains."]}}, "bonds_and_charges_in_r²SCAN": {"F": {"its_atoms": {"F": {"atoms": 5, "mean_bader_charge_e": -0.73}}, "their_neighbours": {"F-F": {"shortest_A": 2.52}, "F-Cu": {"shortest_A": 2.0, "within_2.27_A": {"for_each_atom": 3.0, "mean_A": 2.08}}, "F-Ru": {"shortest_A": 2.32, "within_2.42_A": {"for_each_atom": 0.2, "mean_A": 2.32}}}, "the_leads'_atoms_within_its_range_of_heights": {"Cu": {"atoms": 12, "mean_bader_charge_e": 0.19}}, "the_leads'_atoms_that_it_touches_beyond_that_range": {"Cu": {"atoms": 6, "mean_bader_charge_e": 0.2}, "Ru": {"atoms": 1, "mean_bader_charge_e": 0.15}}}, "the leads' deeper relaxed planes": {"lower Cu": {"Cu": {"atoms": 21, "mean_bader_charge_e": 0.01}}, "upper Ru": {"Ru": {"atoms": 24, "mean_bader_charge_e": 0.01}}}, "net_bader_charge_e_per_nm2": {"F": -5.0}}, "notes": ["From the bottom up, the repeat's layers of atoms around the F are 13 Cu / 13 Cu / 9 Cu + 4 F / 12 Cu + 1 F / 12 Ru, with 2.0, 2.0, 2.1 and 2.2 Å between their mean heights. The plane there that the fewest bonds between the leads' atoms cross has 68% as many as in the lower crystal, counting a bond as fading from 2.72 to 3.04 Å.", "On parting, 2 Cu of the leads moved by over 1 Å (up to 1.3), and the work includes whatever that rebuilding gains."], "structure": {"about": "The relaxed slab. Its first 26 atoms and its next 24 are perfect crystal, which the lower and the upper lead continue.", "cell_A": [[9.2425, 0.0, 0.0], [-4.6212, 8.0042, 0.0], [0.0, 0.0, 35.0]], "atoms_A": [["Cu", 4.977, 4.105, 8.544], ["Cu", 4.266, 6.568, 8.544], ["Cu", 8.176, 1.026, 8.544], ["Cu", -1.777, 3.489, 8.544], ["Cu", -2.488, 5.952, 8.544], ["Cu", 1.422, 0.41, 8.544], ["Cu", 0.711, 2.873, 8.544], ["Cu", 0.0, 5.336, 8.544], ["Cu", -0.711, 7.799, 8.544], ["Cu", 3.199, 2.258, 8.544], ["Cu", 2.488, 4.72, 8.544], ["Cu", 1.777, 7.183, 8.544], ["Cu", 5.688, 1.642, 8.544], ["Cu", 3.91, 5.131, 6.5], ["Cu", 3.199, 7.594, 6.5], ["Cu", 7.11, 2.052, 6.5], ["Cu", 6.399, 4.515, 6.5], ["Cu", -3.555, 6.978, 6.5], ["Cu", 0.355, 1.437, 6.5], ["Cu", -0.355, 3.899, 6.5], ["Cu", -1.066, 6.362, 6.5], ["Cu", 2.844, 0.821, 6.5], ["Cu", 2.133, 3.284, 6.5], ["Cu", 1.422, 5.747, 6.5], ["Cu", 5.332, 0.205, 6.5], ["Cu", 4.621, 2.668, 6.5], ["Ru", -1.612, 7.222, 25.301], ["Ru", 0.699, 5.888, 25.301], ["Ru", 3.009, 4.554, 25.301], ["Ru", 5.32, 3.22, 25.301], ["Ru", 7.631, 1.886, 25.301], ["Ru", 0.699, 0.552, 25.301], ["Ru", 5.32, 5.888, 25.301], ["Ru", -1.612, 4.554, 25.301], ["Ru", 0.699, 3.22, 25.301], ["Ru", 3.009, 1.886, 25.301], ["Ru", 5.32, 0.552, 25.301], ["Ru", 3.009, 7.222, 25.301], ["Ru", -0.072, 7.222, 27.448], ["Ru", 2.239, 5.888, 27.448], ["Ru", 4.55, 4.554, 27.448], ["Ru", 6.86, 3.22, 27.448], ["Ru", -0.072, 1.886, 27.448], ["Ru", 2.239, 0.552, 27.448], ["Ru", -2.382, 5.888, 27.448], ["Ru", -0.072, 4.554, 27.448], ["Ru", 2.239, 3.22, 27.448], ["Ru", 4.55, 1.886, 27.448], ["Ru", 6.86, 0.552, 27.448], ["Ru", 4.55, 7.222, 27.448], ["Cu", 3.146, 4.963, 16.471], ["Cu", 5.655, 1.678, 14.71], ["Cu", -1.611, 7.076, 16.808], ["Cu", 3.072, 7.349, 16.763], ["Cu", 0.714, 0.448, 16.715], ["Cu", 5.359, 3.183, 16.789], ["Cu", -1.935, 3.412, 14.702], ["Cu", -0.595, 7.663, 14.702], ["Cu", 5.005, 4.223, 14.664], ["Cu", 5.368, 5.876, 16.757], ["Cu", 0.215, 3.264, 16.551], ["Cu", 0.73, 5.95, 16.798], ["Cu", -1.723, 4.628, 16.773], ["Cu", 7.095, 2.032, 12.617], ["Cu", 6.402, 4.516, 12.622], ["Cu", -3.56, 6.945, 12.618], ["Cu", 0.335, 1.383, 12.646], ["Cu", -0.407, 3.88, 12.569], ["Cu", -1.09, 6.367, 12.607], ["Cu", 2.838, 0.791, 12.602], ["Cu", 2.116, 3.27, 12.64], ["Cu", 1.366, 5.774, 12.589], ["Cu", 5.354, 0.19, 12.625], ["Cu", 4.684, 2.67, 12.577], ["Cu", 3.918, 5.176, 12.571], ["Cu", 3.175, 7.554, 12.615], ["Cu", 6.048, 3.077, 10.56], ["Cu", 5.325, 5.527, 10.563], ["Cu", 4.613, 7.993, 10.586], ["Cu", -0.713, 2.435, 10.588], ["Cu", -1.425, 4.919, 10.569], ["Cu", -2.147, 7.393, 10.583], ["Cu", 1.766, 1.848, 10.621], ["Cu", 1.067, 4.296, 10.592], ["Cu", 0.341, 6.77, 10.562], ["Cu", 4.266, 1.222, 10.586], ["Cu", 3.543, 3.68, 10.593], ["Cu", 2.826, 6.148, 10.564], ["Cu", 6.747, 0.605, 10.567], ["Ru", -0.073, 7.221, 18.942], ["Ru", 2.258, 5.883, 18.886], ["Ru", 4.537, 4.549, 18.886], ["Ru", 6.87, 3.231, 18.942], ["Ru", -0.069, 1.886, 18.867], ["Ru", 2.25, 0.555, 18.88], ["Ru", -2.387, 5.883, 18.949], ["Ru", -0.069, 4.547, 18.885], ["Ru", 2.242, 3.214, 18.912], ["Ru", 4.553, 1.873, 18.889], ["Ru", 6.868, 0.549, 18.939], ["Ru", 4.568, 7.227, 18.904], ["Ru", -1.611, 7.229, 21.014], ["Ru", 0.706, 5.884, 20.983], ["Ru", 3.012, 4.553, 20.98], ["Ru", 5.319, 3.221, 20.985], ["Ru", 7.642, 1.888, 21.006], ["Ru", 0.703, 0.554, 20.98], ["Ru", 5.313, 5.883, 21.008], ["Ru", -1.603, 4.554, 21.011], ["Ru", 0.698, 3.215, 20.974], ["Ru", 3.013, 1.883, 20.978], ["Ru", 5.322, 0.551, 21.008], ["Ru", 3.018, 7.214, 21.0], ["Ru", -0.065, 7.219, 23.156], ["Ru", 2.245, 5.885, 23.152], ["Ru", 4.55, 4.552, 23.153], ["Ru", 6.863, 3.219, 23.156], ["Ru", -0.063, 1.888, 23.15], ["Ru", 2.243, 0.557, 23.151], ["Ru", -2.379, 5.888, 23.155], ["Ru", -0.063, 4.551, 23.153], ["Ru", 2.243, 3.22, 23.146], ["Ru", 4.551, 1.886, 23.152], ["Ru", 6.867, 0.551, 23.154], ["Ru", 4.556, 7.225, 23.156], ["F", 3.215, 1.548, 14.509], ["F", 0.538, 3.453, 14.499], ["F", 2.968, 4.183, 14.301], ["Cu", -0.153, 5.336, 14.662], ["Cu", 3.328, 1.489, 16.576], ["Cu", -2.512, 5.976, 14.683], ["Cu", 1.754, 7.062, 14.707], ["Cu", 7.462, 1.908, 16.797], ["Cu", 5.43, 0.408, 16.774], ["Cu", 7.977, 0.913, 14.673], ["F", 0.777, 0.947, 14.768], ["F", 2.218, 3.158, 16.597], ["Cu", 4.261, 6.597, 14.678]]}, "run_times": ["r²SCAN relaxation of a bulk crystal, in our DFT code, 2 runs (1 to 2 atoms): 6 to 9 s each on 8 vCPUs (AMD EPYC).", "r²SCAN relaxation of the bulk crystals on their common plane lattice, in our DFT code (1 atoms): 34 s on 16 vCPUs (Intel Xeon 6975P-C).", "search for the stack's forms with the learned potentials PET-MAD-XS and PET-MAD, 7 runs (126 to 137 atoms): 1,582 to 5,076 s each on 16 vCPUs (AMD EPYC, Intel Xeon).", "r²SCAN relaxation of the stack, in our DFT code, 12 runs (134 to 139 atoms): 509 to 2,619 s each on 16 vCPUs (AMD EPYC, AMD EPYC 9755, Intel Xeon, Intel Xeon 6975P-C).", "r²SCAN single point of a strained bulk crystal, in our DFT code (1 atoms): 24 s on 16 vCPUs (Intel Xeon).", "r²SCAN single point, in our DFT code, 4 runs (85 to 138 atoms): 64 to 122 s each on one H100.", "search for the weakest cut with the learned potentials PET-MAD-XS and PET-MAD, 2 runs (138 atoms): 255 to 354 s each on 16 vCPUs (AMD EPYC, Intel Xeon).", "r²SCAN relaxation of one of the parted halves, in our DFT code, 12 runs (53 to 85 atoms): 116 to 697 s each on 16 vCPUs (AMD EPYC, AMD EPYC 9755, Intel Xeon, Intel Xeon 6975P-C).", "r²SCAN single point, in our DFT code (53 atoms): 1,414 s on 16 vCPUs (AMD EPYC 9755).", "PBEsol relaxation of a bulk crystal, in our DFT code, 2 runs (1 to 2 atoms): 5 to 10 s each on 8 vCPUs (AMD EPYC).", "PBEsol single point, in our DFT code (53 atoms): 486 s on 16 vCPUs (Intel Xeon).", "RPBE relaxation of a bulk crystal, in our DFT code, 2 runs (1 to 2 atoms): 5 to 11 s each on 8 vCPUs (AMD EPYC).", "RPBE single point, in our DFT code (53 atoms): 627 s on 16 vCPUs (AMD EPYC).", "r²SCAN single point, in our DFT code, in which at least one calculation stopped for want of memory: 466 s on 16 vCPUs (AMD EPYC).", "PBEsol single point, in our DFT code, in which at least one calculation stopped for want of memory: 276 s on 16 vCPUs (Intel Xeon).", "PBEsol single point, in our DFT code, 2 runs (85 to 138 atoms): 34 to 54 s each on one H100.", "RPBE single point, in our DFT code, in which at least one calculation stopped for want of memory: 396 s on 16 vCPUs (Intel Xeon).", "RPBE single point, in our DFT code (85 atoms): 413 s on 32 vCPUs (AMD EPYC).", "RPBE single point, in our DFT code (138 atoms): 57 s on one H100.", "r²SCAN transmission in our DFT code, 3 runs (273 to 275 atoms): 205 to 240 s each on one H100.", "PBEsol transmission in our DFT code (275 atoms): 183 s on one H100.", "LAK transmission in our DFT code (275 atoms): 207 s on one H100."]}